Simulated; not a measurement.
{"formula": "Zr6AuZn5", "space_group": "Immm", "property": "optical response and colour of a metal", "method": {"name": "r²SCAN", "program": "dft", "known_error": "In our tests on 21 metals, its reflectance near 633 nm missed the measured one by 4 percentage points in the median, but by 19 to 28 in copper, TiN and AuAl₂, and in an earlier test by 38 in VN."}, "notes": ["The spectrum is that of independent particles, without local fields or spin–orbit coupling. The free electrons' damping isn't calculated, but taken as 0.1 eV. The transitions between bands are smeared by 0.1 eV, and their lifetimes, which would smooth peaks and dips, are left out.", "A reflectance is a flat surface's at normal incidence, and the colour is that of its mirror reflection in daylight. They and ε are means over polarisations. The film is free-standing and has that mean ε, and the sunlight is AM1.5G. The sphere is far smaller than the wavelength, and a value for a range is a mean over photon energy.", "The lowest plasmon is taken as the first energy at which ε₁ rises through zero with an ε₂ under 2, or under 5 if that zero is sharp. The strongest peak of energy loss can lie far higher. Over 8 eV ε₁ often grazes zero, so the plasmon can be many eV wide, and another zero could have counted. Its energy hasn't been tested against measurement."], "values": {"unscreened_plasma_energy_of_free_electrons_eV": 2.33, "least_unscreened_plasma_energy_over_polarisations_eV": 2.11, "polarisation_of_plasmon_and_onset": "along b", "lowest_plasmon_eV": 14.69, "interband_onset_eV": null, "reflectance_percent": {"450 nm": 50, "550 nm": 54, "633 nm": 54, "650 nm": 53}, "permittivity_at_633_nm": {"ε1": 3.9, "ε2": 23}, "interband_ε2": {"0.5 eV": 55, "0.75 eV": 46, "1 eV": 35, "1.25 eV": 26, "1.5 eV": 21, "2 eV": 23, "3 eV": 14, "5 eV": 7.3}, "colour_CIELAB": {"L*": 78, "a*": -1, "b*": 3, "C*": 4}, "sunlight_absorbed_by_an_opaque_piece_percent": 45, "daylight_through_a_10_nm_film_percent": 21, "width_of_hyperbolic_range_eV": 0.0, "absorption_of_a_small_sphere_in_water_um2_per_um3": {"400 to 700 nm": 14, "700 to 1350 nm": 5.2}, "mean_interband_ε2_from_800_to_2500_nm": 35}, "structure": {"cell": {"a": 4.747, "b": 6.642, "c": 14.226}, "sites": [["Zr", "4g", 0, 0.2559, 0], ["Zr", "8l", 0, 0.2473, 0.3314], ["Au", "2b", 0, 0.5, 0.5], ["Zn", "2c", 0.5, 0.5, 0], ["Zn", "4i", 0, 0, 0.1654], ["Zn", "4j", 0.5, 0, 0.3326]], "relaxed_in": "r²SCAN", "starting_structure": "a calculated one from the Alexandria database"}, "ground_state": {"method": "r²SCAN", "program": "dft", "energy_above_hull_meV_per_atom": 40, "magnetic_order": "none"}, "notes_on_the_results": {"notes": ["The free electrons' plasma energy is 2.33 eV (2.3 along a, 2.6 along b and 2.1 along c). The plasmon is given for light polarised along b, where the crystal conducts best. That polarisation's ε₁ first rises through zero at 0.52 eV, but with an ε₂ of 57 that is too damped to count as a plasmon. The lowest zero that is sharp, or has little loss, is the plasmon at 14.69 eV.", "Up to 8 eV, the mean ε₂ of the transitions between bands has a local peak of 9.8 at 7.5 eV. For light polarised along b, the ε₂ of the transitions between bands is already over 1 at 0.3 eV, the lowest energy that is looked at, so no onset is given. A clear window, in which it stays under 1 just above the plasmon, is looked for only where the plasmon lies under 5 eV.", "The absorption of a small sphere of it in water has no strong, clear peak between 0.5 and 5 eV, but rises to 58 μm² per μm³ by 5 eV. The sphere's plasmon needs ε₁ near −3.5 and a small ε₂.", "From 4.88 eV to 5.35 eV, ε₁ is negative for one polarisation and positive for another, and that is the widest of several such stretches. But to count as hyperbolic it has to be larger in size than ε₂ in both, and no such range is 0.05 eV wide. Within that stretch it comes nearest at 5.16 eV, where ε is 0.36 + 7.7i along a, −0.47 + 7.7i along b and 0.45 + 7.5i along c."]}, "run_times": {"this_property": ["r²SCAN single point with independent-particle optics (12 atoms, 243 k-points, 173 bands, k·p interpolation between the k-points): 2.8 min on 4 vCPUs (AMD EPYC)."]}}